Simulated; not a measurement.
{"material": "amorphous Hf₇₇Si₉Zr₉Ta₅ oxide", "nominal_atomic_percent": {"Hf": 25.45, "O": 66.94, "Si": 2.98, "Ta": 1.65, "Zr": 2.98}, "how_its_cells_were_made": "The learned potential PET-MAD-S 1.6 cooled 6 melts of about 101 atoms (starting temperature 4200 to 4500 K) at 92 to 99 K/ps, with its pressure corrected to DFT's, to 45% of their starting temperature, and then to 300 K in a few ps. VASP, in r²SCAN+rVV10 without spin, then relaxed each glass's atoms and volume at 0 K. Springs kept the hot anions from pairing. So fast a quench leaves more disorder than a real glass has, and the composition may really crystallise or unmix.", "cell": "Number 6 of 6. One cell's values scatter about the glass's.", "atoms_in_the_cell": {"Hf": 26, "O": 67, "Si": 3, "Ta": 2, "Zr": 2}, "structure": {"method": "A learned potential's quench, last relaxed in r²SCAN+rVV10 by our DFT code.", "cubic_cell_side_angstrom": 10.592, "positions_angstrom": {"Hf": [[3.38, 9.25, 2.17], [8.41, 5.22, 3.59], [3.06, 5.24, 3.27], [0.51, 6.53, 5.3], [0.42, 7.06, 1.97], [8.19, 5.09, 0.32], [1.51, 9.85, 4.62], [5.58, 6.68, 2.1], [6.13, 0.03, 1.93], [6.24, 3.08, 4.92], [3.4, 1.86, 3.64], [8.79, 1.3, 3.77], [2.74, 5.97, 10.47], [4.72, 9.91, 5.4], [0.55, 3.45, 1.71], [8.35, 2.13, 7.06], [2.63, 1.34, 7.02], [5.47, 3.32, 1.23], [1.66, 8.87, 9.18], [6.18, 6.86, 5.42], [5.35, 3.75, 8.57], [0.12, 10.19, 1.54], [6.84, 10.2, 8.47], [8.46, 8.63, 4.14], [0.38, 3.06, 5.22], [8.92, 7.05, 7.8]], "O": [[9.38, 3.42, 0.57], [8.01, 8.41, 9.05], [3.54, 7.32, 1.38], [9.57, 5.5, 1.8], [9.7, 8.53, 1.36], [4.55, 5.54, 9.35], [2.15, 5.12, 5.77], [4.44, 2.69, 10.0], [7.1, 6.95, 0.51], [9.4, 3.76, 6.59], [4.14, 3.92, 4.8], [4.69, 5.43, 6.83], [4.29, 5.03, 1.55], [7.27, 1.41, 5.33], [10.41, 2.48, 3.26], [10.2, 4.83, 4.48], [6.57, 3.25, 7.05], [7.97, 3.21, 3.69], [4.59, 7.89, 6.45], [4.33, 1.41, 5.5], [0.89, 0.06, 7.98], [1.77, 1.41, 5.05], [6.72, 6.68, 7.58], [3.61, 2.44, 1.61], [2.82, 10.04, 6.31], [3.06, 7.54, 8.8], [1.69, 6.56, 3.64], [1.25, 2.02, 0.53], [2.01, 3.51, 3.41], [4.28, 0.01, 0.77], [7.59, 10.27, 3.21], [7.04, 9.89, 0.15], [1.34, 8.79, 2.56], [3.67, 3.25, 7.34], [6.87, 4.88, 1.98], [7.12, 1.47, 8.89], [0.62, 8.45, 5.66], [9.01, 5.52, 9.15], [1.19, 2.86, 7.13], [1.21, 7.38, 10.55], [10.07, 10.11, 3.77], [4.69, 0.12, 3.35], [1.58, 4.68, 9.48], [6.71, 3.98, 10.1], [5.58, 8.38, 9.41], [9.74, 1.51, 5.58], [4.75, 6.38, 3.91], [3.15, 0.8, 8.89], [9.74, 0.01, 9.95], [0.03, 6.04, 7.24], [1.86, 10.01, 0.22], [2.17, 0.43, 2.71], [5.46, 10.34, 7.25], [5.53, 8.67, 1.98], [9.25, 0.96, 1.67], [8.52, 7.42, 5.87], [6.52, 8.84, 5.07], [1.65, 5.22, 1.52], [8.68, 10.5, 7.48], [6.78, 1.76, 1.05], [7.27, 7.04, 3.43], [6.96, 5.03, 5.04], [9.8, 7.16, 3.7], [9.49, 2.48, 8.78], [5.42, 2.58, 3.15], [3.29, 8.9, 4.16], [10.36, 8.54, 8.41]], "Si": [[6.98, 8.32, 10.31], [3.54, 4.45, 6.23], [10.01, 10.18, 8.39]], "Ta": [[4.87, 7.08, 8.12], [3.03, 1.29, 0.11]], "Zr": [[8.55, 1.68, 10.49], [0.04, 4.15, 8.29]]}}, "density": {"method": "The volume that VASP's r²SCAN+rVV10 gave after the learned potential's quench.", "known_error": "It was 4% from the measured density (root mean square) in 45 oxide glasses and dense films.", "g_per_cm3": 8.86}, "thermal_conductivity": {"method": "Calculated by the harmonic theory of Allen and Feldman, in r²SCAN+rVV10 without spin, by our plane-wave PAW DFT code. That relaxed the cell's atoms again at its volume, to 0.003 eV/Å, and found its force constants by perturbation theory, at 500 eV and Γ. They were interpolated to 4×4×4 wavevectors, with the long-ranged forces of the Born charges. A mode's diffusivity sums its couplings to the others by the heat flux, and we gave that sum's delta function a Gaussian's standard deviation of 1.2 meV, which is four spacings of the lower half of the modes. The modes have Bose–Einstein statistics, and the structure is frozen at every temperature. Anharmonicity, the long free paths of sound waves, any electrons' heat and a film's interfaces are left out.", "known_error": "It usually reads low, and it failed its check on films. For about 55 bulk oxide glasses at room temperature, it gave a median 0.8 of the measured value, and 0.65 to 1.1 for eight in ten. About a quarter of those were measured as diffusivities, which we multiplied by our own heat capacities. For 19 oxide and nitride films the median was 0.8 too, but that range was 0.5 to 1.6, and it predicted the changes between one laboratory's films no better than assuming none. In–Zn and In–Ga–Zn oxides read 0.45 to 0.75, and no oxide of Hf or Zr could be checked. Other temperatures are nearly unchecked, and the cold values can be much lower still, as Si₃N₄'s was at 100 K.", "cautions": ["Some of these results are doubtful; see the notes after them."], "at_300_k_w_per_m_k": 0.877, "along_x_y_and_z_at_300_k_w_per_m_k": [0.884, 0.901, 0.845], "by_temperature_w_per_m_k": {"100 K": 0.429, "150 K": 0.593, "200 K": 0.718, "250 K": 0.81, "300 K": 0.877, "400 K": 0.961, "500 K": 1.01, "600 K": 1.04}, "notes_on_the_results": {"cautions": ["In this cell, the Bragg reflections are near or over our limit for a glass, so there may be some crystalline order."]}}, "dielectric_response": {"method": "Perturbation theory in r²SCAN+rVV10 by our DFT code, on a shifted 2×2×2 mesh, with the ions' part from the harmonic modes at Γ. One soft mode can dominate that part in a cell.", "known_error": "These weren't themselves checked against measurements. In 356 oxide cells both constants were a median 2% above those of a method in VASP, whose static constant erred by about 25% against measured oxides. That one was 1.6 to 1.8 times too high for five of nine films with much La or Zr, and only 0.4 to 0.6 of the four highest measured constants, those of Nb₂O₅, SrTa₂O₆, LaLuO₃ and a bismuth borate.", "electronic_dielectric_constant": 4.38, "static_dielectric_constant": 20.6, "mean_born_charges_e": {"Hf": 5.02, "O": -2.45, "Si": 3.49, "Ta": 6.09, "Zr": 5.38}}, "run_times": ["r²SCAN+rVV10 relaxation, perturbation theory with a field and Allen–Feldman sums in our DFT code (100 atoms): 881 s on 16 vCPUs (AMD EPYC)."]}